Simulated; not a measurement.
{"formula": "Ca3PtSi3", "space_group": "C2/m", "property": "Bader charges", "method": {"name": "r²SCAN, with Bader's analysis of the density", "program": "our DFT code", "known_error": "In our tests on over 100 crystals, our DFT code's and VASP's mean charges of an element differed by 0.01 e in the median, and by about 0.3 e at most, in perchlorates, where our DFT code's match a calculation with all the electrons."}, "notes": ["Sites are numbered by element in the order of the structure's list, and are given only where an element's atoms differ by 0.05 e or more.", "A Bader charge is not an oxidation state: in a salt it's usually smaller, and in an alloy it also counts how the atoms share the space.", "Our own script averages the atoms' charges, and gives any maximum of the density on a bond between two like atoms of a non-metal or metalloid to those atoms.", "Electrons between the atoms, as in an electride, count as an atom's unless the density has a maximum there.", "The values leave out spin–orbit coupling."], "structure": {"cell": {"a": 10.578, "b": 4.366, "c": 13.96, "beta": 111.01}, "sites": [["Ca", "4i", 0.0321, 0, 0.379], ["Ca", "4i", 0.103, 0, 0.9221], ["Ca", "4i", 0.248, 0, 0.2306], ["Pt", "4i", 0.2477, 0, 0.6042], ["Si", "4i", 0.3624, 0, 0.4624], ["Si", "4i", 0.3979, 0, 0.9237], ["Si", "4i", 0.4524, 0, 0.7682]], "relaxed_in": "r²SCAN", "starting_structure": "a calculated one from the Alexandria database"}, "values": {"mean_charges_e": {"Ca": 1.36, "Pt": -1.6, "Si": -0.82}, "charges_of_unlike_sites_e": {"Si1": -0.03, "Si2": -1.34, "Si3": -1.1}, "mean_basin_volumes_Å3": {"Ca": 14.1, "Pt": 27.7, "Si": 26.8}}, "ground_state": {"method": "r²SCAN", "program": "our DFT code", "energy_above_hull_meV_per_atom": 19, "magnetic_order": "none"}, "run_times": {"this_property": ["Our DFT code, r²SCAN single point with Bader charges (14 atoms, 288 k-points): 16 s on 16 vCPUs (AMD EPYC)."]}}